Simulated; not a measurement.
{"formula": "SnGe2Se3", "space_group": "P2_1/m", "property": "band gap", "method": {"name": "HSE06, without phonons or spin–orbit coupling, but for the values that name the coupling", "program": "dft", "known_error": "In our tests on 27 semiconductors to which it gave under 1 eV, HSE06 missed the measured gap by 0.2 eV on average."}, "notes": ["HSE06's band edges were sought on its k-mesh, at points where the ground state's bands lie at or near their edges, and where its own levels pointed to a narrower gap. So a place that symmetry doesn't fix is usually taken from those bands, and is only rough.", "The change that spin–orbit coupling makes to the gap is from HSE06 made self-consistent with it.", "Coordinates of k are in the reciprocal axes of the conventional cell."], "caution": "The crystal's structure or ground state is in some doubt; see the notes after the results.", "structure": {"cell": {"a": 5.994, "b": 3.923, "c": 12.613, "beta": 81.78}, "sites": [["Sn", "2e", 0.0929, 0.25, 0.2585], ["Ge", "2e", 0.3339, 0.25, 0.9156], ["Ge", "2e", 0.3001, 0.25, 0.5908], ["Se", "2e", 0.5659, 0.25, 0.2195], ["Se", "2e", 0.7288, 0.25, 0.5422], ["Se", "2e", 0.9146, 0.25, 0.8932]], "relaxed_in": "r²SCAN+rVV10", "starting_structure": "a calculated one from the Alexandria database"}, "values": {"band_gap_eV": 0.8, "gap_type": "indirect", "valence_top_at": "near k = (0.26, 0.01, −0.33)", "conduction_bottom_at": "near k = (0.5, 0.44, 0)", "least_direct_gap_eV": 1.11, "least_direct_gap_at": "near k = (0.23, 0, −0.33)", "band_gap_with_spin_orbit_eV": 0.78, "least_direct_gap_with_spin_orbit_eV": 1.08}, "ground_state": {"method": "r²SCAN+rVV10", "program": "dft", "energy_above_hull_meV_per_atom": 42, "band_gap_eV": 0.59, "band_gap_with_spin_orbit_eV": 0.58, "magnetic_order": "none"}, "notes_on_the_results": {"notes": ["The remaining notes are on the crystal's structure and ground state.", "The crystal's relaxation moved far from the starting structure."]}, "run_times": {"this_property": ["HSE06 single point with band energies, 2 runs (12 atoms): 25 s (70 k-points, bands at 10 k-points) and 33 s (18 k-points, bands at 3 k-points) on 16 vCPUs.", "HSE06+SOC single point with band energies (12 atoms, 18 k-points, bands at 3 k-points): 2.0 min on 32 vCPUs (Intel Xeon).", "Together these used 79 vCPU-minutes."]}}